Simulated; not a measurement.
{"material": "amorphous SiO₂/largely crystalline HfO₂ with an oxide layer of 75% Sc and 25% Ti", "family": "dipole layers between amorphous silica and largely crystalline hafnia", "design": {"dopant": "Ti", "codopant": "Sc", "share": 75}, "added_cations_1e14_per_cm2": {"Sc": 5.44, "Ti": 1.81}, "method": "Learned potentials made this structure. NEP89 quenched the two films, and PET-MAD relaxed them, and then, with every mass set to 25 u, melted the middle of the stack at 5000 K, held it at 3200 K for 4.5 ps, cooled it to 1400 K in 9 ps and then to 100 K, and relaxed it. r²SCAN at 500 eV (PAW, Γ point, dipole correction) then relaxed it for up to 12 steps, towards 0.12 eV/Å. Atoms tagged 0 stayed where the potentials put them, and those tagged 2 moved as one body. The undoped stacks' and crystalline oxides' values were calculated beforehand in the DFT code, with the same PAW files. A threshold shift is the vacuum step of a blank, which is the same stack with a layer of HfO₂, less this stack's.", "check_against_measurements": "This method missed its check: for six elements, differences between mean shifts were 0.32 V off, where 0.25 was allowed and predicting no change gives 0.44. That supports a large change's direction, and not its size. The other quantities are unchecked. Measured with Sc alone, in other stacks: −0.05 V for a whole film of its oxide, with fixed charge taken out (Adachi et al., ECS Transactions 11(4), 157, 2007). Measured with Ti alone, in other stacks: about +0.25 V for 1 nm of its oxide (Maeng et al., Applied Physics Letters 96, 082905, 2010).", "limits": "There is no silicon channel, gate metal or fixed charge, and the layer was put at the interface by hand. The potentials have no explicit long-range electrostatics. PET-MAD's energies favour large dipoles more than r²SCAN's do, so it probably exaggerates differences between layers. The slab's free faces can set its gap. The melt's height is fixed by an assumed volume for each oxide, which the added thickness mostly repeats.", "note": "This is one small glass. Its step scatters from glass to glass by 0.6 to 1.2 V, depending on the layer, so only the mean of many is a prediction. A state's shares are as the DFT code divides it among the atoms, and another division would give other shares.", "zero_of_the_shifts": "The blank only adds HfO₂ to HfO₂, which should shift nothing, yet its vacuum step lies 0.26 ± 0.05 V from that of the stack with no layer, for an unknown cause. So the zero of these shifts is unsure by about that much, and those from the blank were mostly more negative than the measured ones. This layer's mean shift is negative from the blank and positive from the stack with no layer, so the calculation doesn't show which way it moves a threshold.", "threshold_shift_of_all_cells_V": {"mean": -0.134, "standard_error": 0.06, "cells": 128, "mean_from_the_stack_with_no_layer": 0.131}, "r2SCAN": {"vacuum_step_hafnia_less_silica_eV": -1.626, "slab_gap_eV": 3.246, "highest_filled_state_shares": {"O": 0.94, "Si": 0.03, "Hf": 0.0, "Sc": 0.03, "Ti": 0.0}, "lowest_empty_state_shares": {"O": 0.23, "Si": 0.0, "Hf": 0.03, "Sc": 0.05, "Ti": 0.7}, "threshold_shift_V": 0.231, "largest_force_left_eV_per_angstrom": 0.046, "dopants": {"Sc": {"effective_coordination_number": 4.65, "oxygen_bond_angstrom": 2.055, "share_of_its_oxygens_on_Si": 0.57, "share_of_its_oxygens_on_Hf": 0.24}, "Ti": {"effective_coordination_number": 4.44, "oxygen_bond_angstrom": 1.875, "share_of_its_oxygens_on_Si": 0.11, "share_of_its_oxygens_on_Hf": 0.67}}, "Si_O_Si_bridges": 43, "oxygens_on_one_Si": 10, "O_O_bonds": 0}, "structure_from_the_learned_potentials": {"cell_angstrom": [10.5, 10.5, 29.0], "elements": "O O Si O Si O O O O O Si Si O O O O O O O Si O O Si O O O O O Si O O O O Si O Si O Si O O Si O O O Si O O O Si O Si Si Si Si Si O O O O O O O O O Si Si Si Si O Si O Si O O O Hf O O O O O O O Hf Hf O O O O O Hf Hf O O O O O O Hf Hf O O Hf O Hf O O Hf Hf O Hf Hf O O Hf O Hf O O Hf O O O O O O Hf O Hf O O Hf O O O Hf O Hf Hf O O Hf Hf O Sc Sc O O O Sc O O O Ti Sc O Sc Sc O O O Ti O O O", "tags": "111011001000011111000100110010101011101010011011010000000011000001111111212212121112222111212211112111111221122112221222212122221122111211222112111111111111111111111", "positions_angstrom": [[2.198, 3.663, 12.215], [10.234, 4.09, 9.494], [1.88, 0.646, 9.629], [2.556, 7.418, 8.817], [2.927, 0.725, 12.37], [0.831, 1.802, 10.052], [2.048, 0.667, 7.99], [3.734, 3.728, 6.057], [1.442, 9.623, 9.899], [0.396, 8.59, 7.773], [4.088, 7.032, 8.467], [5.14, 9.681, 6.938], [4.251, 5.845, 7.379], [8.845, 5.314, 17.643], [4.5, 8.2, 11.485], [7.75, 4.117, 12.53], [0.23, 7.395, 10.111], [1.048, 6.05, 12.139], [7.866, 5.01, 7.668], [4.957, 4.532, 6.741], [5.914, 10.472, 8.139], [8.35, 10.492, 9.089], [1.022, 4.642, 8.63], [4.654, 8.32, 7.677], [6.701, 1.077, 10.766], [6.796, 9.05, 10.49], [7.579, 8.41, 7.968], [7.849, 2.363, 8.407], [10.308, 2.921, 10.616], [9.134, 9.117, 5.896], [1.409, 0.962, 12.88], [1.551, 3.405, 7.718], [7.046, 4.31, 10.024], [1.189, 8.236, 9.121], [0.401, 8.67, 12.507], [0.058, 7.312, 11.75], [5.851, 9.96, 12.786], [7.139, 3.821, 8.487], [3.587, 5.804, 11.844], [9.204, 5.132, 5.525], [2.174, 5.072, 11.498], [6.347, 9.361, 5.862], [3.873, 10.435, 6.265], [2.074, 4.996, 9.83], [6.987, 10.193, 11.685], [7.524, 7.031, 5.781], [6.089, 5.992, 11.978], [3.088, 0.842, 10.734], [2.306, 0.413, 6.407], [3.245, 9.776, 13.015], [7.704, 5.474, 6.119], [7.001, 9.549, 8.963], [0.225, 5.644, 5.912], [2.143, 3.384, 6.177], [7.676, 8.526, 6.343], [5.615, 3.677, 7.958], [6.231, 4.824, 5.712], [2.024, 1.841, 5.673], [5.003, 6.507, 9.661], [8.913, 2.088, 10.736], [0.423, 7.21, 5.456], [0.58, 5.734, 7.506], [1.295, 9.807, 5.741], [1.266, 4.502, 5.348], [0.193, 8.676, 6.181], [4.781, 6.665, 11.235], [6.544, 4.444, 11.531], [7.916, 1.398, 9.697], [9.09, 6.828, 12.226], [5.087, 2.786, 13.341], [5.291, 3.502, 11.867], [4.6, 8.944, 12.926], [9.199, 6.883, 21.818], [3.778, 2.543, 16.531], [7.449, 9.636, 23.591], [5.702, 8.347, 23.212], [5.648, 0.068, 17.908], [2.203, 4.363, 21.628], [7.109, 5.754, 14.882], [3.953, 1.953, 23.65], [0.394, 6.44, 16.119], [4.529, 4.01, 14.36], [6.487, 2.179, 13.807], [9.205, 3.104, 23.216], [0.45, 0.519, 22.117], [5.707, 4.355, 21.631], [0.455, 1.953, 23.645], [9.391, 4.343, 15.072], [2.079, 0.176, 17.948], [2.511, 2.458, 18.96], [9.2, 8.348, 23.21], [9.123, 9.503, 19.467], [3.946, 9.637, 23.586], [7.45, 7.196, 23.638], [7.346, 2.469, 16.619], [0.375, 8.475, 19.101], [4.17, 5.901, 16.08], [7.463, 8.242, 19.779], [7.451, 5.764, 22.111], [7.223, 1.464, 18.254], [7.348, 0.225, 19.989], [5.682, 7.716, 17.972], [5.625, 9.248, 19.513], [5.345, 2.465, 18.883], [2.215, 9.267, 19.468], [3.948, 7.198, 23.637], [3.951, 4.393, 23.583], [2.033, 4.282, 19.531], [0.594, 1.585, 18.579], [0.446, 9.638, 23.582], [3.949, 5.766, 22.111], [7.501, 6.871, 18.287], [2.38, 7.959, 17.644], [7.455, 1.951, 23.652], [3.951, 0.519, 22.124], [0.452, 4.394, 23.579], [3.857, 6.676, 17.987], [5.705, 9.606, 21.633], [2.202, 6.886, 21.814], [5.705, 3.101, 23.218], [2.204, 1.633, 21.829], [2.511, 4.964, 17.657], [5.7, 6.88, 21.821], [0.481, 0.232, 20.063], [2.198, 9.609, 21.628], [9.203, 4.358, 21.628], [2.204, 3.105, 23.214], [5.704, 1.63, 21.836], [3.913, 1.263, 18.087], [7.558, 5.584, 19.972], [9.202, 1.634, 21.832], [7.452, 0.516, 22.124], [0.468, 5.55, 19.922], [9.214, 0.659, 18.2], [4.818, 7.867, 14.067], [2.2, 8.35, 23.207], [3.885, 8.091, 19.687], [5.936, 4.219, 19.519], [0.45, 5.768, 22.106], [7.455, 4.392, 23.586], [9.195, 9.609, 21.631], [9.374, 4.296, 19.456], [0.368, 8.208, 16.938], [0.451, 7.198, 23.633], [8.639, 5.544, 13.542], [7.561, 4.328, 16.304], [0.215, 9.428, 15.486], [0.028, 3.434, 17.704], [9.803, 1.625, 14.13], [10.381, 10.162, 13.648], [3.934, 0.158, 19.927], [8.372, 10.472, 12.474], [10.196, 3.432, 12.145], [0.17, 4.686, 16.286], [0.933, 2.808, 13.547], [1.606, 3.926, 15.263], [8.323, 2.067, 12.977], [5.231, 6.019, 14.376], [0.311, 2.945, 20.051], [8.87, 8.247, 17.646], [7.733, 3.071, 19.416], [3.322, 4.149, 15.96], [3.892, 1.728, 13.185], [3.996, 5.277, 19.77], [6.192, 5.151, 17.778]]}, "structure_after_r2SCAN": {"cell_angstrom": [10.5, 10.5, 29.0], "elements": "O O Si O Si O O O O O Si Si O O O O O O O Si O O Si O O O O O Si O O O O Si O Si O Si O O Si O O O Si O O O Si O Si Si Si Si Si O O O O O O O O O Si Si Si Si O Si O Si O O O Hf O O O O O O O Hf Hf O O O O O Hf Hf O O O O O O Hf Hf O O Hf O Hf O O Hf Hf O Hf Hf O O Hf O Hf O O Hf O O O O O O Hf O Hf O O Hf O O O Hf O Hf Hf O O Hf Hf O Sc Sc O O O Sc O O O Ti Sc O Sc Sc O O O Ti O O O", "tags": "111011001000011111000100110010101011101010011011010000000011000001111111212212121112222111212211112111111221122112221222212122221122111211222112111111111111111111111", "positions_angstrom": [[2.184, 3.662, 12.188], [10.251, 4.067, 9.507], [1.943, 0.625, 9.639], [2.556, 7.418, 8.817], [3.046, 0.692, 12.379], [0.949, 1.819, 10.099], [2.048, 0.667, 7.99], [3.734, 3.728, 6.057], [1.443, 9.619, 9.907], [0.396, 8.59, 7.773], [4.088, 7.032, 8.467], [5.14, 9.681, 6.938], [4.251, 5.845, 7.379], [9.57, 5.241, 17.412], [4.555, 8.194, 11.522], [7.785, 4.058, 12.467], [0.235, 7.366, 10.082], [0.86, 5.944, 12.143], [7.866, 5.01, 7.668], [4.957, 4.532, 6.741], [5.914, 10.472, 8.139], [8.367, 10.478, 9.061], [1.022, 4.642, 8.63], [4.654, 8.32, 7.677], [6.771, 1.067, 10.765], [6.817, 9.037, 10.482], [7.579, 8.41, 7.968], [7.849, 2.363, 8.407], [10.374, 2.898, 10.622], [9.134, 9.117, 5.896], [1.525, 0.954, 12.865], [1.551, 3.405, 7.718], [7.115, 4.379, 9.989], [1.189, 8.236, 9.121], [0.446, 8.613, 12.482], [-0.005, 7.32, 11.694], [5.937, 9.955, 12.786], [7.139, 3.821, 8.487], [3.451, 5.907, 11.83], [9.204, 5.132, 5.525], [2.114, 5.076, 11.492], [6.347, 9.361, 5.862], [3.873, 10.435, 6.265], [2.051, 5.022, 9.831], [7.054, 10.168, 11.669], [7.524, 7.031, 5.781], [6.028, 5.918, 11.975], [3.177, 0.758, 10.735], [2.306, 0.413, 6.407], [3.377, 9.773, 13.1], [7.704, 5.474, 6.119], [7.001, 9.549, 8.963], [0.225, 5.644, 5.912], [2.143, 3.384, 6.177], [7.676, 8.526, 6.343], [5.615, 3.677, 7.958], [6.231, 4.824, 5.712], [2.024, 1.841, 5.673], [4.972, 6.498, 9.682], [9.006, 2.033, 10.703], [0.423, 7.21, 5.456], [0.58, 5.734, 7.506], [1.295, 9.807, 5.741], [1.266, 4.502, 5.348], [0.193, 8.676, 6.181], [4.731, 6.649, 11.254], [6.586, 4.42, 11.481], [7.965, 1.385, 9.678], [9.016, 6.837, 12.116], [5.234, 2.744, 13.209], [5.374, 3.396, 11.706], [4.724, 8.908, 12.968], [9.914, 6.762, 21.601], [4.463, 2.53, 16.342], [8.165, 9.515, 23.375], [6.417, 8.226, 22.995], [6.354, -0.02, 17.679], [2.919, 4.242, 21.411], [7.739, 5.625, 14.688], [4.668, 1.832, 23.434], [1.08, 6.41, 15.888], [4.885, 4.083, 14.149], [6.583, 2.053, 13.694], [9.921, 2.983, 22.999], [1.166, 0.398, 21.901], [6.422, 4.234, 21.414], [1.17, 1.832, 23.428], [10.067, 4.235, 14.862], [2.788, 0.097, 17.706], [3.215, 2.361, 18.737], [9.915, 8.227, 22.994], [9.826, 9.404, 19.252], [4.662, 9.516, 23.369], [8.166, 7.074, 23.422], [7.995, 2.39, 16.385], [1.083, 8.38, 18.907], [4.863, 5.789, 15.99], [8.169, 8.143, 19.584], [8.166, 5.643, 21.895], [7.93, 1.369, 18.01], [8.046, 0.126, 19.765], [6.382, 7.628, 17.783], [6.336, 9.169, 19.292], [6.05, 2.366, 18.664], [2.929, 9.196, 19.244], [4.664, 7.076, 23.421], [4.666, 4.272, 23.367], [2.723, 4.166, 19.338], [1.298, 1.486, 18.358], [1.162, 9.518, 23.366], [4.665, 5.645, 21.895], [8.198, 6.785, 18.095], [3.084, 7.903, 17.453], [8.171, 1.83, 23.436], [4.667, 0.398, 21.907], [1.168, 4.273, 23.362], [4.534, 6.599, 17.838], [6.42, 9.485, 21.416], [2.917, 6.765, 21.597], [6.421, 2.98, 23.002], [2.919, 1.512, 21.613], [3.114, 4.944, 17.499], [6.416, 6.759, 21.605], [1.201, 0.137, 19.841], [2.914, 9.488, 21.411], [9.919, 4.237, 21.412], [2.919, 2.984, 22.997], [6.42, 1.509, 21.62], [4.621, 1.187, 17.842], [8.278, 5.478, 19.76], [9.917, 1.513, 21.615], [8.168, 0.395, 21.908], [1.158, 5.438, 19.721], [9.914, 0.56, 17.988], [5.059, 7.802, 14.056], [2.915, 8.228, 22.99], [4.592, 8.009, 19.504], [6.648, 4.108, 19.305], [1.166, 5.647, 21.889], [8.171, 4.271, 23.37], [9.91, 9.488, 21.415], [10.076, 4.179, 19.245], [1.066, 8.151, 16.752], [1.167, 7.077, 23.417], [9.219, 5.242, 13.162], [8.213, 4.269, 16.101], [0.76, 9.46, 15.4], [0.673, 3.327, 17.527], [9.911, 1.549, 14.081], [10.592, 10.144, 13.654], [4.642, 0.076, 19.696], [8.463, 10.417, 12.41], [10.206, 3.426, 12.163], [0.76, 4.677, 16.154], [1.027, 2.794, 13.61], [2.141, 3.781, 15.185], [8.408, 1.961, 12.915], [5.843, 6.019, 14.263], [1.026, 2.836, 19.85], [9.579, 8.151, 17.466], [8.438, 2.963, 19.19], [3.876, 4.108, 15.816], [3.963, 1.765, 13.162], [4.708, 5.17, 19.568], [6.921, 5.064, 17.591]]}, "run_times": ["melt and quench of 2 cells with the learned potential PET-MAD, 64 runs (165 atoms): 2,443 to 5,454 s each on 4 vCPUs (AMD EPYC, Intel Xeon).", "r²SCAN relaxation, 128 runs (165 atoms): 82 to 1,142 s each on 16 vCPUs (AMD EPYC, Intel Xeon).", "HSE06 single point, 4 runs (165 atoms): 401 to 666 s each on 16 vCPUs (AMD EPYC)."]}